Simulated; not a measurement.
{"formula": "YCuZn", "space_group": "C2/m", "property": "surface energy and work function", "of": {"face": "(2 0 -1)", "termination": "Y, with Zn at 0.16 Å beneath it as cut"}, "method": {"name": "r²SCAN on a slab", "program": "dft", "known_error": "In our r²SCAN tests, work functions were 0.2 eV too low on average and up to 0.7 (37 faces of 16 crystals), and five elements' mean surface energies within 21% of measurement; compounds' are untested."}, "notes": ["The surface stress is rough: in our test on one face of a metal, it went from 0.8 to 1.9 N/m with the mesh and the thickness.", "The slab is bare and stoichiometric. A learned potential (PET-OMat) chose its cut and starting positions, from which r²SCAN relaxed it. A reconstruction may have been missed, and no other thickness was tried."], "structure": {"cell": {"a": 9.69, "b": 4.35, "c": 6.935, "beta": 130.47}, "sites": [["Y", "4i", 0.0487, 0, 0.2981], ["Cu", "4i", 0.3417, 0, 0.2914], ["Zn", "4i", 0.3289, 0, 0.8911]], "relaxed_in": "r²SCAN", "starting_structure": "a calculated one from the Alexandria database", "slab": {"atoms": 18, "thickness_A": 14.5, "surface_cell": {"a": 4.35, "b": 5.72, "gamma": 112.4}}}, "values": {"surface_energy_J_per_m2": 1.08, "work_function_eV": 2.98, "tensile_surface_stress_averaged_over_directions_N_per_m": 1.1, "outer_atoms_move_out_from_slab_middle_A": {"Y": -0.08}}, "ground_state": {"method": "r²SCAN", "program": "dft", "energy_above_hull_meV_per_atom": 6, "magnetic_order": "none"}, "notes_on_the_results": {"notes": ["The cut breaks 17.4 Y–Zn (3.14 Å), 13.0 Y–Y (3.59 to 3.69 Å), 8.7 Y–Cu (2.87 Å) and 4.3 Zn–Zn (2.60 Å) bonds per nm², for the two new faces together."]}, "run_times": {"this_property": ["The learned potential PET-OMat, first guess at the structure, which DFT may not use (6 atoms): 9 s on 4 vCPUs (AMD EPYC).", "The learned potential PET-OMat, screening and relaxations of candidate slabs, 3 runs (at most 112 atoms): from 28 s (1 face) to 3.3 min (14 faces) on 16 vCPUs (AMD EPYC), summing to 4.4 min.", "r²SCAN relaxation in a fixed cell, 3 runs (cell with vacuum, 4 steps): from 33 s (30 atoms, 30 k-points) to 40 s (18 atoms, 81 k-points) on 16 vCPUs (Intel Xeon), summing to 1.9 min.", "r²SCAN single point, 6 runs: from 19 s (18 atoms, 169 k-points, cell with vacuum) to 69 s (6 atoms, 2,366 k-points) on 16 vCPUs, summing to 4.2 min.", "Together these used 2.8 vCPU-hours.", "These runs were for 3 cuts of its faces together."]}}